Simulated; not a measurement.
{"material": "amorphous SiO₂/largely crystalline HfO₂ with an oxide layer of Al, at 10.9×10¹⁴ cations/cm²", "family": "thinner and thicker dipole layers between amorphous silica and largely crystalline hafnia", "design": {"dopant": "Al", "codopant": null, "share": 50, "cations": 12}, "added_cations_1e14_per_cm2": {"Al": 10.88}, "method": "Learned potentials made this structure. NEP89 quenched the two films, and PET-MAD relaxed them, and then, with every mass set to 25 u, melted the middle of the stack at 5000 K, held it at 3200 K for 4.5 ps, cooled it to 1400 K in 9 ps and then to 100 K, and relaxed it. r²SCAN at 500 eV (PAW, Γ point, dipole correction) then relaxed it for up to 12 steps, towards 0.12 eV/Å. Atoms tagged 0 stayed where the potentials put them, and those tagged 2 moved as one body. The undoped stacks' and crystalline oxides' values were calculated beforehand in the DFT code, with the same PAW files. A threshold shift is the vacuum step of a blank, which is the same stack with a layer of HfO₂, less this stack's. The blank's layer has as many cations as this one. What HSE06 adds to the blank is taken from a blank with eight. No cell was tested for whether bonds still join the silica to the hafnia.", "check_against_measurements": "At this dose the method failed its check. With La, Al and Y, mean shifts from the blank were 0.37 V off, where predicting no shift gives 0.29, though the three came out in the measured order. From the stack with no layer, which wasn't the check's zero, they were 0.20 V off. The measured values were interpolated or scaled from other doses, and the other elements and quantities are unchecked at this one. Measured with Al alone, in other stacks: +40 mV for each 10¹⁴/cm² (Suarez-Segovia et al., IEEE Electron Device Letters), and +0.12 V for 0.56 nm of its oxide (Zheng et al., IEEE Transactions on Electron Devices, 2022).", "limits": "There is no silicon channel, gate metal or fixed charge, and the layer was put at the interface by hand. The potentials have no explicit long-range electrostatics. PET-MAD's energies favour large dipoles more than r²SCAN's do, so it probably exaggerates differences between layers. The slab's free faces can set its gap. The melt's height is fixed by an assumed volume for each oxide, which the added thickness mostly repeats.", "note": "This is one small glass. Its step scatters from glass to glass by 0.6 to 1.2 V, depending on the layer, so only the mean of many is a prediction. A state's shares are as the DFT code divides it among the atoms, and another division would give other shares.", "zero_of_the_shifts": "The blank only adds HfO₂ to HfO₂, which should shift nothing, yet its vacuum step lies 0.41 ± 0.05 V from that of the stack with no layer, for an unknown cause. So the zero of these shifts is unsure by about that much, and those from the blank were mostly more negative than the measured ones.", "threshold_shift_of_all_cells_V": {"mean": 0.295, "standard_error": 0.088, "cells": 125, "mean_from_the_stack_with_no_layer": 0.718}, "r2SCAN": {"vacuum_step_hafnia_less_silica_eV": -1.953, "slab_gap_eV": 3.745, "highest_filled_state_shares": {"O": 0.95, "Si": 0.02, "Hf": 0.01, "Al": 0.02}, "lowest_empty_state_shares": {"O": 0.4, "Si": 0.0, "Hf": 0.6, "Al": 0.0}, "threshold_shift_V": 0.544, "largest_force_left_eV_per_angstrom": 0.097, "dopants": {"Al": {"effective_coordination_number": 4.14, "oxygen_bond_angstrom": 1.799, "share_of_its_oxygens_on_Si": 0.5, "share_of_its_oxygens_on_Hf": 0.27}}, "Si_O_Si_bridges": 40, "oxygens_on_one_Si": 16, "O_O_bonds": 0}, "structure_from_the_learned_potentials": {"cell_angstrom": [10.5, 10.5, 30.0], "elements": "O O Si O O O O O O O Si O O O Si Si O O Si Si O O Si Si O O Si O Si Si O Si Si Si Si Si O Si Si O Si O Si O O O O O Si O O O O O O Si O O O O O O O Si O O Si O O O O O Hf O O Hf O O O O O Hf Hf Hf O Hf O O O O Hf O O O Hf O O Hf Hf O O O O O O O Hf O O O Hf Hf Hf O O O O O O O O Hf O O O Hf Hf Hf O Hf O Hf O O Hf O O O O Hf Hf Hf O O O Al O Al O O Al Al Al O O O Al O Al O O O O Al O O O O O Al Al Al Al O", "tags": "010111010010110100001001011111000111000000000101000011110111110111111000211212212211112222212211112211211212211121122121221121121222211211221221111111111111111111111111111111", "positions_angstrom": [[8.918, 8.432, 8.613], [3.645, 10.497, 12.82], [9.775, 1.052, 7.38], [7.896, 10.176, 10.294], [10.366, 8.973, 10.443], [5.839, 0.686, 11.526], [4.837, 8.443, 8.211], [10.18, 6.532, 12.343], [6.283, 1.078, 8.827], [0.777, 1.049, 6.792], [6.459, 10.33, 15.731], [5.702, 6.305, 5.783], [0.562, 0.656, 11.52], [5.068, 6.632, 10.198], [7.134, 6.383, 6.655], [0.448, 9.574, 11.807], [3.78, 4.45, 5.528], [2.109, 9.531, 5.667], [1.842, 8.138, 6.509], [5.511, 2.351, 8.181], [8.162, 7.082, 13.837], [2.535, 3.349, 7.482], [4.111, 5.93, 6.179], [8.674, 3.544, 10.718], [6.579, 3.515, 7.959], [1.892, 8.902, 12.042], [0.359, 1.62, 10.215], [3.313, 5.955, 11.942], [9.095, 7.671, 12.589], [8.785, 8.863, 10.12], [4.159, 5.885, 7.802], [8.142, 3.76, 7.681], [2.794, 3.078, 9.051], [1.664, 0.94, 15.562], [2.611, 4.507, 11.759], [0.539, 5.827, 13.554], [8.94, 2.442, 7.08], [2.239, 0.499, 6.365], [9.228, 8.556, 7.023], [8.087, 7.658, 6.253], [5.133, 6.892, 8.646], [8.111, 5.044, 6.656], [3.501, 2.99, 6.217], [4.367, 2.756, 9.25], [4.866, 2.257, 6.707], [10.187, 2.941, 10.855], [2.849, 6.98, 5.86], [3.463, 3.342, 12.46], [3.508, 9.333, 8.541], [3.264, 0.193, 7.647], [6.653, 6.576, 8.197], [2.259, 8.384, 8.078], [8.187, 7.827, 11.246], [1.321, 4.66, 12.739], [2.137, 9.862, 15.111], [3.389, 9.361, 11.655], [0.204, 7.961, 6.565], [2.441, 4.259, 10.142], [7.665, 2.278, 10.754], [5.847, 6.007, 12.684], [4.474, 8.252, 12.1], [0.105, 1.1, 15.174], [8.663, 4.085, 9.192], [6.898, 0.93, 10.354], [3.49, 9.748, 10.099], [8.223, 4.566, 11.859], [4.733, 6.666, 11.775], [1.807, 1.88, 9.541], [1.786, 1.128, 17.184], [9.102, 10.183, 6.77], [2.8, 1.732, 5.435], [9.939, 0.973, 8.999], [10.391, 7.928, 24.139], [3.453, 9.98, 18.916], [8.982, 2.762, 19.993], [6.891, 2.681, 24.141], [1.744, 5.05, 20.924], [1.644, 3.974, 24.513], [3.391, 1.205, 22.752], [5.158, 10.212, 20.862], [10.389, 9.18, 22.555], [3.391, 2.679, 24.139], [5.2, 0.629, 18.906], [10.244, 9.003, 20.496], [10.463, 0.009, 19.092], [8.47, 6.447, 18.913], [8.641, 1.535, 24.565], [3.391, 6.456, 22.753], [6.892, 6.455, 22.753], [8.639, 9.224, 24.513], [8.641, 5.343, 23.04], [8.64, 10.419, 20.938], [10.392, 6.458, 22.749], [1.64, 1.533, 24.563], [1.93, 0.896, 19.134], [4.889, 6.064, 16.993], [2.048, 6.583, 16.596], [10.475, 4.146, 20.374], [3.391, 7.93, 24.14], [5.14, 1.533, 24.565], [1.725, 10.328, 20.939], [1.379, 7.87, 20.358], [10.39, 1.207, 22.753], [3.783, 4.448, 18.563], [6.939, 4.981, 18.863], [5.142, 6.783, 24.565], [5.116, 6.231, 19.052], [6.89, 9.179, 22.557], [10.39, 3.93, 22.559], [6.986, 10.079, 19.018], [6.77, 8.757, 20.504], [8.463, 0.96, 19.204], [6.892, 7.928, 24.14], [5.081, 7.614, 20.716], [10.429, 5.505, 18.863], [5.137, 3.974, 24.514], [8.637, 3.975, 24.515], [1.358, 7.041, 14.221], [6.891, 1.206, 22.753], [3.748, 1.928, 19.644], [8.643, 6.783, 24.565], [5.141, 0.093, 23.04], [8.58, 7.767, 20.651], [1.361, 2.743, 19.861], [3.391, 3.93, 22.555], [3.253, 3.748, 20.343], [7.074, 3.779, 20.394], [1.64, 0.094, 23.038], [5.131, 4.772, 20.781], [5.141, 5.344, 23.041], [5.14, 9.224, 24.513], [8.639, 0.094, 23.04], [6.89, 3.928, 22.557], [6.729, 7.487, 18.824], [3.325, 8.728, 20.48], [1.639, 9.224, 24.511], [5.673, 3.089, 16.713], [8.634, 5.145, 20.85], [3.391, 9.178, 22.556], [10.391, 2.679, 24.141], [1.366, 7.042, 18.402], [1.64, 5.344, 23.041], [1.64, 6.783, 24.565], [8.46, 6.246, 16.683], [5.401, 10.251, 14.448], [7.371, 5.371, 13.138], [9.845, 9.102, 12.936], [3.663, 3.193, 14.181], [7.35, 4.393, 14.626], [1.348, 8.828, 17.402], [6.594, 2.865, 15.276], [3.761, 9.465, 14.41], [4.523, 4.302, 16.929], [10.078, 5.126, 14.645], [9.997, 8.51, 15.828], [8.746, 3.126, 16.404], [5.174, 0.956, 13.066], [6.61, 2.051, 19.496], [8.793, 4.727, 15.718], [3.691, 4.589, 15.321], [5.523, 0.228, 16.974], [7.286, 8.977, 15.83], [7.41, 1.171, 15.261], [9.107, 1.499, 15.925], [8.987, 0.372, 17.278], [5.329, 2.441, 14.024], [3.869, 7.874, 14.97], [9.787, 8.062, 18.538], [2.698, 1.921, 14.851], [1.329, 8.136, 15.616], [8.432, 7.697, 15.581], [10.155, 9.452, 17.414], [3.607, 6.386, 15.749], [3.3, 7.16, 19.042]]}, "structure_after_r2SCAN": {"cell_angstrom": [10.5, 10.5, 30.0], "elements": "O O Si O O O O O O O Si O O O Si Si O O Si Si O O Si Si O O Si O Si Si O Si Si Si Si Si O Si Si O Si O Si O O O O O Si O O O O O O Si O O O O O O O Si O O Si O O O O O Hf O O Hf O O O O O Hf Hf Hf O Hf O O O O Hf O O O Hf O O Hf Hf O O O O O O O Hf O O O Hf Hf Hf O O O O O O O O Hf O O O Hf Hf Hf O Hf O Hf O O Hf O O O O Hf Hf Hf O O O Al O Al O O Al Al Al O O O Al O Al O O O O Al O O O O O Al Al Al Al O", "tags": "010111010010110100001001011111000111000000000101000011110111110111111000211212212211112222212211112211211212211121122121221121121222211211221221111111111111111111111111111111", "positions_angstrom": [[8.918, 8.432, 8.613], [3.777, 10.479, 12.809], [9.775, 1.052, 7.38], [7.998, 10.171, 10.277], [10.421, 8.945, 10.43], [5.92, 0.498, 11.453], [4.837, 8.443, 8.211], [10.347, 6.457, 12.226], [6.283, 1.078, 8.827], [0.777, 1.049, 6.792], [6.73, 9.944, 15.557], [5.702, 6.305, 5.783], [0.505, 0.655, 11.525], [5.064, 6.763, 10.232], [7.134, 6.383, 6.655], [0.438, 9.575, 11.808], [3.78, 4.45, 5.528], [2.109, 9.531, 5.667], [1.842, 8.138, 6.509], [5.511, 2.351, 8.181], [8.326, 6.889, 13.759], [2.535, 3.349, 7.482], [4.111, 5.93, 6.179], [8.67, 3.526, 10.701], [6.579, 3.515, 7.959], [1.899, 8.963, 12.057], [0.35, 1.62, 10.212], [3.381, 5.863, 11.946], [9.212, 7.539, 12.51], [8.838, 8.833, 10.117], [4.159, 5.885, 7.802], [8.142, 3.76, 7.681], [2.794, 3.078, 9.051], [1.95, 0.638, 15.376], [2.741, 4.394, 11.73], [0.684, 5.67, 13.409], [8.94, 2.442, 7.08], [2.239, 0.499, 6.365], [9.228, 8.556, 7.023], [8.087, 7.658, 6.253], [5.133, 6.892, 8.646], [8.111, 5.044, 6.656], [3.501, 2.99, 6.217], [4.367, 2.756, 9.25], [4.866, 2.257, 6.707], [10.181, 2.94, 10.845], [2.849, 6.98, 5.86], [3.67, 3.263, 12.386], [3.508, 9.333, 8.541], [3.264, 0.193, 7.647], [6.653, 6.576, 8.197], [2.259, 8.384, 8.078], [8.26, 7.756, 11.21], [1.407, 4.457, 12.627], [2.431, 9.586, 14.926], [3.381, 9.407, 11.658], [0.204, 7.961, 6.565], [2.489, 4.263, 10.119], [7.662, 2.256, 10.762], [5.895, 6.068, 12.72], [4.35, 8.212, 12.297], [0.407, 0.837, 14.93], [8.663, 4.085, 9.192], [6.955, 0.887, 10.313], [3.523, 9.712, 10.106], [8.223, 4.576, 11.809], [4.746, 6.654, 11.808], [1.813, 1.88, 9.565], [2.002, 0.699, 17.02], [9.102, 10.183, 6.77], [2.8, 1.732, 5.435], [9.939, 0.973, 8.999], [10.801, 7.38, 23.97], [3.848, 9.524, 18.745], [9.374, 2.308, 19.746], [7.3, 2.132, 23.972], [2.139, 4.556, 20.761], [2.053, 3.425, 24.344], [3.8, 0.657, 22.583], [5.562, 9.73, 20.699], [10.799, 8.631, 22.386], [3.8, 2.131, 23.97], [5.583, 0.184, 18.746], [10.634, 8.51, 20.325], [10.833, -0.463, 18.939], [8.862, 6.001, 18.748], [9.051, 0.986, 24.397], [3.8, 5.908, 22.585], [7.302, 5.907, 22.584], [9.049, 8.675, 24.344], [9.051, 4.795, 22.872], [9.022, 9.914, 20.769], [10.801, 5.909, 22.581], [2.049, 0.984, 24.395], [2.307, 0.418, 18.945], [5.272, 5.678, 16.88], [2.341, 6.071, 16.454], [10.875, 3.662, 20.192], [3.801, 7.381, 23.972], [5.55, 0.985, 24.396], [2.121, 9.837, 20.762], [1.768, 7.386, 20.205], [10.8, 0.658, 22.584], [4.18, 4.016, 18.424], [7.34, 4.53, 18.707], [5.551, 6.235, 24.396], [5.506, 5.787, 18.935], [7.3, 8.63, 22.388], [10.8, 3.382, 22.39], [7.372, 9.616, 18.814], [7.172, 8.3, 20.322], [8.845, 0.491, 19.04], [7.302, 7.38, 23.971], [5.475, 7.149, 20.562], [10.798, 5.038, 18.701], [5.546, 3.426, 24.345], [9.047, 3.427, 24.346], [1.596, 6.796, 14.07], [7.301, 0.658, 22.585], [4.122, 1.461, 19.454], [9.053, 6.234, 24.397], [5.55, -0.456, 22.872], [8.979, 7.271, 20.485], [1.758, 2.265, 19.684], [3.8, 3.381, 22.387], [3.646, 3.263, 20.172], [7.476, 3.312, 20.218], [2.049, -0.455, 22.869], [5.536, 4.288, 20.636], [5.55, 4.795, 22.872], [5.55, 8.675, 24.345], [9.049, -0.454, 22.872], [7.3, 3.38, 22.389], [7.118, 7.035, 18.681], [3.712, 8.256, 20.295], [2.048, 8.675, 24.343], [6.05, 2.689, 16.618], [9.042, 4.635, 20.708], [3.801, 8.629, 22.387], [10.801, 2.131, 23.972], [1.726, 6.584, 18.232], [2.05, 4.795, 22.872], [2.049, 6.235, 24.397], [8.757, 5.918, 16.566], [5.662, 9.842, 14.276], [7.395, 5.326, 13.117], [9.862, 9.006, 12.914], [3.959, 2.924, 14.061], [7.426, 4.259, 14.531], [1.771, 8.403, 17.268], [6.979, 2.553, 15.17], [4.023, 9.058, 14.175], [4.914, 3.908, 16.788], [10.211, 4.973, 14.483], [10.362, 8.18, 15.717], [8.838, 2.757, 15.938], [5.408, 0.681, 13.042], [7.001, 1.572, 19.371], [8.949, 4.462, 15.498], [4.063, 4.265, 15.221], [5.816, -0.131, 16.804], [7.577, 8.62, 15.751], [7.682, 0.742, 15.055], [9.379, 1.098, 15.672], [9.403, 0.049, 17.1], [5.62, 2.16, 13.945], [3.932, 7.588, 15.053], [10.19, 7.628, 18.37], [2.969, 1.714, 14.795], [1.805, 7.814, 15.483], [8.784, 7.404, 15.499], [10.583, 9.08, 17.271], [3.946, 6.006, 15.706], [3.682, 6.714, 18.875]]}, "run_times": ["melt and quench of 2 cells with the learned potential PET-MAD, 64 runs (174 atoms): 3,056 to 6,190 s each on 4 vCPUs (AMD EPYC).", "r²SCAN relaxation, 128 runs (174 atoms): 103 to 1,002 s each on 16 vCPUs (AMD EPYC, Intel Xeon).", "HSE06 single point, 4 runs (174 atoms): 357 to 930 s each on 16 vCPUs (AMD EPYC, Intel Xeon)."]}